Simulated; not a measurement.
{"formula": "SrZnAsF", "space_group": "P4/nmm", "property": "point defect", "of": {"defect": "F on As's site"}, "method": {"name": "HSE06 supercell at one k-point, with the atoms held where r²SCAN left them after a search in PBEsol, and corrected for its size", "program": "VASP 6.6.1, with our DFT code for the band gap and the permittivities, and pydefect 0.10.1 for the correction", "known_error": "This sort of defect wasn't checked systematically, but donors' levels deeper than 0.1 eV were 0.3 eV from measured ones on average, and anion vacancies' 0.5 eV."}, "notes": ["Charges from +2 to 0 were calculated, in a supercell of 64 atoms whose images lie 11.6 Å apart. There, at one mean-value k-point, away from Γ, VASP relaxed eleven defect structures with PBEsol, and then, with r²SCAN, the best at each charge that the defect held. A relaxation stops, often at its first step in the second functional, once it is predicted to gain under 4 meV more in the first or 8 meV in the second, and that gain is counted. One that runs out of steps may have up to 50 meV left. The size correction (after Kumagai and Oba) uses a static permittivity of 13.1 to 17.0 by axis.", "Only the nearest neighbours are listed, so longer bonds may be left out."], "caution": "Some of these results are doubtful; see the notes after them.", "structure": {"origin_choice": 2, "cell": {"a": 4.099, "c": 9.124}, "sites": [["Sr", "2c", 0.25, 0.25, 0.3468], ["Zn", "2a", 0.75, 0.25, 0], ["As", "2c", 0.25, 0.25, 0.8318], ["F", "2b", 0.75, 0.25, 0.5]], "relaxed_in": "r²SCAN", "starting_structure": "a calculated one from the Materials Project"}, "values": {"host_band_gap_eV": 1.5, "stable_charges": [2, 0], "further_charges_may_be_stable": true, "transition_levels": [{"charges": "+2/0", "above_valence_band_eV": 0.25, "below_conduction_band_eV": 1.25}]}, "ground_state": {"method": "r²SCAN", "program": "our DFT code", "energy_above_hull_meV_per_atom": 0, "magnetic_order": "none"}, "notes_on_the_results": {"notes": ["VASP then ran HSE06 on three of the defect's structures and on the perfect cell, with the atoms held. Those are the states that were stable in r²SCAN or might become so, and the hybrid hasn't tested any other charge. The valence-band top is the perfect cell's highest level, moved by r²SCAN's step from its k-point to the true top, and the gap of 1.5 eV is HSE06's by our DFT code.", "As the Fermi level rises through the gap, the defect's charge goes from +2 to 0. (+2/0) lies 0.25 eV above the valence-band top and 1.25 eV below the conduction-band bottom. It takes more than one electron at once (negative U), and there the charge +1 lies 0.23 eV higher. No negative state was found to be stable in the gap.", "Counting from the valence-band top, the study from r²SCAN's energies, in the same gap, has (+2/0) at 0.18 eV.", "At a charge of +2, it has 2 Zn at 2.21 Å and 1 Sr at 2.55 Å, where As had 4 Zn at 2.56 Å and 4 Sr at 3.32 Å (of which 3 Sr are now 3.55 to 4.34 Å away and 2 Zn are now 3.47 Å away), and lies 1.0 Å off the site. At a charge of 0, it has 4 F at 2.68 to 2.71 Å and 5 Sr at 2.71 to 2.89 Å, where As had 4 Zn at 2.56 Å and 4 Sr at 3.32 Å (of which 4 Zn are now 3.60 to 3.64 Å away), and lies 1.5 Å off the site.", "No run was made at a negative charge, since the search stops where PBEsol shows no level of the defect's own for more electrons, so such a state isn't ruled out. That near the valence-band top, and at so high a charge, (+2/0) may not lie in the gap at all, given the error of the correction for the cell's size.", "The remaining notes are on the crystal's structure and ground state.", "At its size, the gap in r²SCAN is typically 20 to 40% too narrow, by our tests, and can be under half the real one."]}, "run_times": {"this_property": ["Our DFT code, r²SCAN single point (8 atoms, 64 k-points): 6 s on 4 vCPUs (AMD EPYC).", "Our DFT code, HSE06 single point (8 atoms, 147 k-points): 24 s on 16 vCPUs (AMD EPYC).", "Our DFT code, r²SCAN single point with band energies (8 atoms, 128 k-points, bands at 4 k-points): 12 s on 4 vCPUs (Intel Xeon).", "Our DFT code, r²SCAN DFPT Γ-point phonons, permittivity and Born charges with their ground state (8 atoms, 144 k-points, 1,152-point k-mesh for the density and further k-points of its own for the field's response): 74 s on 16 vCPUs (AMD EPYC).", "pydefect, finite-size charge corrections, 10 runs: 2 to 3 s each on 4 vCPUs (Intel Xeon), summing to 23 s.", "Its runs, timed or not, include those on the perfect crystal, and the semilocal search for the defect's structures."]}}